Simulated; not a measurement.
{"formula": "LuSn2", "space_group": "Cmcm", "property": "electric field gradients and quadrupole couplings", "method": {"name": "r²SCAN", "program": "dft", "known_error": "In our tests on 74 crystals, 83 quadrupole couplings of various elements lay typically 10% from the measured ones, and within 25% four times in five, though small ones can be far off."}, "notes": ["The gradients are for atoms at rest. Vzz is the tensor's principal value of largest size. A coupling is the size of eQVzz/h, for the isotope's tabulated quadrupole moment Q (Stone, IAEA, INDC(NDS)-0833, 2021). A site's number counts its element's sites in the structure's order.", "Spin–orbit coupling is left out, which can move the gradients at and beside Lu and Sn. In our tests it moved some heavy elements' by next to nothing, and Bi's in Bi₂Se₃ by over half."], "caution": "Some of these results are doubtful; see the notes after them.", "structure": {"cell": {"a": 4.326, "b": 16.143, "c": 4.295}, "sites": [["Lu", "4c", 0, 0.0992, 0.25], ["Sn", "4c", 0, 0.4365, 0.25], ["Sn", "4c", 0, 0.7495, 0.25]], "relaxed_in": "r²SCAN", "starting_structure": "a calculated one from the Materials Project"}, "values": {"sites": {"Lu": {"Vzz_1e21_V_per_m2": -0.51, "asymmetry": 0.47, "Vzz_axis": "along c", "isotope": "175Lu", "quadrupole_coupling_size_MHz": 43.3, "highest_NQR_line_MHz": 9.06}, "Sn1": {"Vzz_1e21_V_per_m2": 19.1, "asymmetry": 0.67}, "Sn2": {"Vzz_1e21_V_per_m2": -13.6, "asymmetry": 0.11}}}, "ground_state": {"method": "r²SCAN", "program": "dft", "energy_above_hull_meV_per_atom": 0, "magnetic_order": "none"}, "notes_on_the_results": {"notes": ["At Lu, a coarser mesh of k-points changes the gradient by 6%.", "At Sn1 and Sn2, a coarser mesh of k-points may change the gradient by up to a quarter, or by 0.04 × 10²¹ V/m² where it is small."]}, "run_times": {"this_property": ["r²SCAN single point with electric field gradients (6 atoms, 2,700 k-points): 19 s on 16 vCPUs (AMD EPYC).", "r²SCAN single point with electric field gradients (6 atoms, 1,200 k-points): 32 s on 4 vCPUs (AMD EPYC).", "Together these used 7.2 vCPU-minutes."]}}